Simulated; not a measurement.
{"formula": "SrCO3", "space_group": "P2_1/m", "property": "elastic stiffness", "method": {"name": "r²SCAN, from the stresses under strains of about 1% with the atoms relaxed, at 0 K", "program": "dft", "known_error": "In our tests of r²SCAN on semiconductors and insulators without moments, the bulk modulus was typically 6% from the measured one (167 crystals), and the shear modulus 4%, mostly too high (57)."}, "notes": ["The constants are the independent ones, in Voigt's notation, with x along a and y in the plane of a and b.", "The first three moduli are a polycrystal's, as Hill's means of Reuss's and Voigt's bounds, and they give the sound speeds and the Debye temperature. The hydrostatic bulk modulus is a single crystal's, in the limit of zero pressure. The minimum conductivity is Cahill's estimate of what vibrations alone would carry in the same solid fully disordered, at high temperature, and isn't the crystal's.", "An elastically stable crystal can still have unstable vibrations.", "The remaining notes are on the crystal's structure and ground state.", "The gap in r²SCAN is typically 20 to 30% too narrow, by our tests."], "values": {"bulk_modulus_GPa": 62.6, "shear_modulus_GPa": 28.8, "young_modulus_GPa": 74.8, "poisson_ratio": 0.3, "elastically_stable": true, "elastic_constants_GPa": {"C11": 113, "C12": 61.4, "C13": 52.3, "C22": 157, "C23": 24.5, "C33": 92.7, "C44": 18.0, "C55": 24.6, "C66": 47.9, "C15": 14.1, "C25": 4.5, "C35": 23.7, "C46": 6.4}, "density_g_per_cm3": 3.68, "hydrostatic_bulk_modulus_GPa": 54.3, "bulk_modulus_bounds_GPa": [54.3, 70.9], "shear_modulus_bounds_GPa": [24.5, 33.0], "universal_anisotropy_index": 2.0, "bulk_over_shear_modulus": 2.18, "young_moduli_along_x_y_z_GPa": [68.0, 123, 55.5], "linear_compressibilities_along_x_y_z_per_TPa": [3.23, 3.72, 11.4], "longitudinal_sound_speed_km_per_s": 5.24, "transverse_sound_speed_km_per_s": 2.79, "mean_sound_speed_km_per_s": 3.12, "debye_temperature_K": 392, "minimum_lattice_thermal_conductivity_W_per_m_K": 1.1}, "measured": ["Measured on SrCO3 (strontianite (aragonite type), Pnma): bulk modulus 59 GPa (single crystal, 298 K, adiabatic, from single-crystal stiffnesses, Brillouin spectroscopy).", "Measured on SrCO3 (strontianite (aragonite type), Pnma): bulk modulus 59 GPa (single crystal, 298 K, adiabatic, aggregate from single-crystal stiffnesses, Brillouin spectroscopy).", "Measured on SrCO3 (strontianite, Pnma): density 3.736 g/cm³ (298 K).", "Measured on SrCO3 (strontianite, Pnma): density 3.7 g/cm³ (298 K).", "Measured on SrCO3 (strontianite, Pnma): density 3.7 g/cm³.", "Measured on SrCO3 (Pnma): longitudinal speed of sound 5.3 km/s (isotropic average from Brillouin elastic constants).", "Measured on SrCO3 (strontianite (aragonite type), Pnma): shear modulus 32 GPa (single crystal, 298 K, aggregate from single-crystal stiffnesses, Brillouin spectroscopy).", "Measured on SrCO3 (Pnma): transverse speed of sound 2.8 km/s (isotropic average from Brillouin elastic constants)."], "structure": {"cell": {"a": 4.298, "b": 5.081, "c": 6.419, "beta": 108.22}, "sites": [["Sr", "2e", 0.1082, 0.25, 0.2723], ["C", "2e", 0.5013, 0.25, 0.746], ["O", "2e", 0.8029, 0.25, 0.8683], ["O", "4f", 0.3554, 0.0307, 0.6785]], "relaxed_in": "r²SCAN", "starting_structure": "a guess, made by putting other elements into another crystal's structure, and relaxing or resizing it with learned potentials"}, "ground_state": {"method": "r²SCAN", "program": "dft", "energy_above_hull_meV_per_atom": 18, "magnetic_order": "none"}, "notes_on_the_results": {"notes": ["The remaining notes are on the crystal's structure and ground state.", "The crystal's relaxation began in space group P-1 with 10 atoms in the primitive cell, and ended within 0.03 Å of the higher symmetry of space group P2_1/m.", "The crystal lies 18 meV per atom above another structure of this formula, a measured one (COD 9008198) in space group Pnma."]}, "run_times": {"this_property": ["r²SCAN relaxation in a fixed cell for the elastic constants, 9 runs (10 atoms, 150 k-points): from 5 s (5 steps) to 18 s (6 steps) on 16 vCPUs, summing to 79 s."]}}